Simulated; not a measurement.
{"formula": "ZnSiAsP", "space_group": "I2_12_12_1", "property": "point defect", "of": {"defect": "P vacancy"}, "method": {"name": "DD-RSH-CAM supercell at one k-point, with the atoms held where r²SCAN left them after a search in PBEsol, and corrected for its size", "program": "VASP 6.6.1, with our DFT code for the band gap and the permittivities, and pydefect 0.10.1 for the correction", "known_error": "Seven anion vacancies' levels were 0.2 eV from measured ones on average."}, "notes": ["Charges from +3 to −1 were calculated, in a supercell of 48 atoms whose images lie 10.2 Å apart. There, at one mean-value k-point, away from Γ, VASP relaxed twelve defect structures with PBEsol, and then, with r²SCAN, the best at each charge that the defect held. A relaxation stops, often at its first step in the second functional, once it is predicted to gain under 4 meV more in the first or 8 meV in the second, and that gain is counted. One that runs out of steps may have up to 50 meV left. The size correction (after Kumagai and Oba) uses a static permittivity of 11.9.", "The remaining notes are on the crystal's structure and ground state.", "The gap in r²SCAN is typically 20 to 30% too narrow, by our tests."], "caution": "Some of these results are doubtful; see the notes after them.", "values": {"host_band_gap_eV": 1.85, "stable_charges": [1, 0, -1], "transition_levels": [{"charges": "+1/0", "above_valence_band_eV": 0.72, "below_conduction_band_eV": 1.13}, {"charges": "0/-1", "above_valence_band_eV": 0.92, "below_conduction_band_eV": 0.94}]}, "structure": {"cell": {"a": 5.471, "b": 5.509, "c": 10.694}, "sites": [["Zn", "4c", 0, 0.25, 0.1175], ["Si", "4c", 0, 0.25, 0.6213], ["As", "4a", 0.26, 0, 0.25], ["P", "4b", 0.25, 0.5197, 0]], "relaxed_in": "r²SCAN", "starting_structure": "a calculated one from the Materials Project"}, "ground_state": {"method": "r²SCAN", "program": "our DFT code", "energy_above_hull_meV_per_atom": 8, "magnetic_order": "none"}, "notes_on_the_results": {"notes": ["VASP then ran DD-RSH-CAM on three of the defect's structures and on the perfect cell, with the atoms held. Those are the states that were stable in r²SCAN or might become so, and the hybrid hasn't tested any other charge. The valence-band top is the perfect cell's highest level, moved by r²SCAN's step from its k-point to the true top, and the gap of 1.9 eV is DD-RSH-CAM's by our DFT code. DD-RSH-CAM's share of exact exchange falls from 100% at short range to 10% at long range, which is the inverse of the crystal's electronic permittivity, and is half way between at 0.4 Å.", "As the Fermi level rises through the gap, the defect's charge goes from +1 to 0, then −1. (+1/0) lies 0.72 eV above the valence-band top and 1.13 eV below the conduction-band bottom. (0/−1) lies 0.92 eV above the valence-band top and 0.94 eV below the conduction-band bottom.", "Counting from the valence-band top, the study from r²SCAN's energies, in HSE06's gap of 1.8 eV, has (+1/0) at 0.71 eV; (0/−1) at 1.06 eV. That puts (+1/0) 1.10 eV and (0/−1) 0.75 eV below HSE06's conduction-band bottom.", "At a charge of +1, its 2 nearest Si (at first 2.27 Å away) move about 0.2 Å inwards, and its 2 nearest Zn (at first 2.38 Å away) move about 0.45 Å outwards. At a charge of 0, with one unpaired electron and 50% of the atoms' spin on two Si, its 2 nearest Si (at first 2.27 Å away) move about 0.2 Å inwards, and its 2 nearest Zn (at first 2.38 Å away) move about 0.3 Å outwards. At a charge of −1, its 2 nearest Si (at first 2.27 Å away) move about 0.2 Å inwards, and its 2 nearest Zn (at first 2.38 Å away) move about 0.5 Å inwards.", "The charge 0 is stable by only 0.10 eV, which is within this method's error, so it may not be stable at all."]}, "run_times": {"this_property": ["Our DFT code, r²SCAN DFPT permittivity and Born charges with their ground state (8 atoms, 128 k-points, 432-point k-mesh for the density and further k-points of its own for the field's response): 26 s on 16 vCPUs (AMD EPYC).", "Our DFT code, RPA@r²SCAN dielectric matrix at one q-point with its ground state (8 atoms, 4 k-points, 672 empty bands, 150 eV screening cutoff): 10 s on 16 vCPUs (AMD EPYC).", "Our DFT code, DD-RSH-CAM single point (8 atoms, 5×5×5 k-mesh): 56 s on 16 vCPUs (AMD EPYC).", "Our DFT code, DD-RSH-CAM's screened stand-in single point with band energies (8 atoms, 5×5×5 k-mesh, bands at 3 k-points): 1.7 min on 16 vCPUs (AMD EPYC).", "Our DFT code, r²SCAN single point (8 atoms, 72 k-points): 11 s on 4 vCPUs (Intel Xeon Platinum 8259CL).", "Our DFT code, HSE06 single point with band energies (8 atoms, 5×5×5 k-mesh, bands at 3 k-points): 69 s on 16 vCPUs (AMD EPYC).", "Our DFT code, r²SCAN single point with band energies (8 atoms, 128 k-points, bands at 4 k-points): 10 s on 4 vCPUs (AMD EPYC).", "Our DFT code, r²SCAN DFPT Γ-point phonons, permittivity and Born charges with their ground state (8 atoms, 128 k-points, 432-point k-mesh for the density and further k-points of its own for the field's response): 43 s on 16 vCPUs (AMD EPYC).", "pydefect, finite-size charge corrections, 13 runs: 2 to 4 s each on 4 vCPUs, summing to 36 s.", "Its runs, timed or not, include those on the perfect crystal, and the semilocal search for the defect's structures."]}}